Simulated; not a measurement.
{"fragment": "AlH(CH3)", "formula": "AlCH4", "covered_by": "Al*, 24 in the cell, or 17.5 a nm²", "face": "γ-TiAl(110)", "about": "Part of a network of reactions for the thermal atomic layer deposition of TiAl on itself. The slab was cut from the crystal at rev-vdW-DF2's lattice (a = 2.808, c = 4.064 Å), and is 8.4 Å thick, with its lowest 57% of atoms held and Al outermost. Its indices are those of the usual four-atom cell, whose a is √2 times that one. In rev-vdW-DF2 it had the lowest surface energy, by only 1 to 3%, of 8 endings of 5 low-index faces that aren't polar, each in its smallest cell, at chemical potentials midway between those of the film's equilibria with its two neighbouring solids. In rev-vdW-DF2's tests of this slab with Cl, CO and an adatom, a finer k-mesh than the energies' moved an energy of adsorption by up to 0.02 eV (1.3%), a wider cell (where the site was the same) by 0.02 eV (1.4%), and more held layers by 0.09 eV (6.0%), where the percentages are of those energies' mean size. The film is taken to be this form of the crystal, though it may grow in another, or be amorphous. The clean slab has no moment in rev-vdW-DF2, but r²SCAN+rVV10 has a magnetic state that is 5 meV an atom lower, which isn't used.", "method": "Plane-wave PAW DFT in our DFT code. rev-vdW-DF2 made the structures and vibrations, from starts that learned potentials proposed, and r²SCAN+rVV10, optB88-vdW and RPBE are single points on those structures. optB88-vdW is close kin to rev-vdW-DF2, so their agreement shows little. RPBE has no dispersion, so it binds large fragments too weakly, to the slab and to each other. A star marks what is adsorbed. Energies are electronic, with no zero-point energy unless they say so. PET-MAD ran with D3 dispersion. The slab is Al48Ti36, with its lowest 48 atoms held, in a cell of 1.37 nm² by 27.5 Å, with a dipole correction. Its k-mesh is 2×2 shifted for structures and 3×3 for energies, which are extrapolated from a Gaussian smearing of 0.2 eV. Each energy had a search for lower electronic states. rev-vdW-DF2's also tested for a magnet, and the other methods have spin only where it found one. In a bond or a structure the slab's atoms are marked (s) and the layer's (l), and z is from the slab's highest atom under the layer alone. Atoms count as bonded within 1.22 times the sum of their covalent radii plus 0.1 Å, and hollows of different stacking aren't told apart. Wavenumbers are with the slab held still, so by the reduced mass the stretch of a bond to one of its atoms is too low, by up to about half where that atom is much the lighter. The layer is held still too, so the stretch of a heavy atom's bond to one of its light atoms can be several times too low. The layer serves as the surface. Its atoms stay near their places in the lowest arrangement found in which all touch the slab, and none of the slab's moves by over about 1.8 Å. Each energy is taken against that layer alone. Whatever the equation names is added to the whole layer. Whether such a layer would form, or last at a process's temperature, isn't tested here.", "the_layer_alone_in_rev-vdW-DF2": {"copies_by_their_bonds": {"Al to 4 Al and 1 Ti": 12, "Al to 1 Al": 12}, "contacts_of_bonding_length_between_copies": {"Al–Al": 72}}, "known_errors": ["Against 9 binding energies of H, O and small molecules on Ru, Rh and Ir, derived from measurements, the mean absolute error was 0.33 eV (29% of the mean size) in rev-vdW-DF2, 0.49 (43%) in r²SCAN+rVV10, 0.33 (29%) in optB88-vdW and 0.29 (25%) in RPBE. In rev-vdW-DF2, all of them were too strong. RPBE's error is mostly that of NH₃ and two alkanes, which it binds too weakly or not at all. In rev-vdW-DF2, 7 differences between them of over 0.2 eV (0.61 on average) were 25% off, and 100% had the right sign. So rev-vdW-DF2 missed our pass mark (0.2 eV and 25%, with differences under 50% off and 85% right in sign). Trends between faces are barely tested. No measured case had a halogen, a precursor or a large ligand, or was on Mo or a compound.", "In all 26 whole reactions that were checked against tabulated enthalpies (of metal halides, carbonyls and RuO₄), all four methods put the way from the gaseous precursor to the film too far uphill, by a mean 1.6 to 1.9 eV a molecule (47% to 57% of the mean size). Their spread doesn't show this error, and how it's shared among the steps is unknown.", "That check is of clean faces. Among spectators only two values were checked, water's binding among O on Ru and CO's barrier to burning among O on Rh (with 0.44 of a layer, against the measured 0.5), and the mean absolute error was 0.18 eV (20% of the mean size) in rev-vdW-DF2, 0.33 (37%) in r²SCAN+rVV10, 0.18 (21%) in optB88-vdW and 0.27 (30%) in RPBE. These are too few for a pass.", "A lower arrangement may exist. A fragment that is no step's reactant has seldom had such a start.", "Of 161 random states and tops on covered faces, a search twice as long from another seed found one lower by over 0.1 eV for 29 (18%), by 1.12 eV at most, and only a higher one for 25. It found one for 1 of the 2 that had none.", "In 14 random cases with no spin in the narrower cells, VASP's r²SCAN+rVV10 gave the saddles' heights over their two ends within 0.008 eV of this program's on average (1.0% of their mean size), and 0.04 eV at worst."], "search": "The learned potential PET-MAD relaxed 40 starts, and then 16 changes to the lowest. Another learned potential relaxed the lowest again, with more starts. DFT relaxed 2 of the proposed structures.", "reaction": "Al(solid) + CH4(g) → AlH(CH3)*", "its_energy_eV": {"covered": {"rev-vdW-DF2": 0.19, "r²SCAN+rVV10": 0.15, "optB88-vdW": 0.09, "RPBE": 0.46, "range": "0.37 eV, 166% of their mean size (0.10 eV without RPBE)", "signs": "agree"}, "clean": {"rev-vdW-DF2": -0.3, "r²SCAN+rVV10": -0.37, "optB88-vdW": -0.4, "RPBE": 0.02}}, "rise_from_the_clean_face_eV": {"rev-vdW-DF2": 0.49, "r²SCAN+rVV10": 0.52, "optB88-vdW": 0.49, "RPBE": 0.44, "range": "0.08 eV, 16% of their mean size (0.03 eV without RPBE)", "signs": "agree"}, "in_rev-vdW-DF2": {"bonded": "Al to 5 Al; H to 1 Al", "bonded_on_the_clean_face": "Al to 4 Al and 1 Ti; H to 1 Al", "bonds_to_the_slab_Å": {"Al1–Al(l)": [2.72, 2.85, 2.86, 2.96, 3.0], "H6–Al(l)": [1.73]}, "own_bonds_Å": {"Al1–C2": 1.97, "C2–H3": 1.1, "C2–H4": 1.1, "C2–H5": 1.1, "Al1–H6": 1.78}, "bader_charge_e": -0.26, "bader_charges_e": {"Al1": 1.27, "C2": -0.7, "H3": 0.0, "H4": 0.0, "H5": 0.0, "H6": -0.85}, "work_function_eV": {"the_layer_alone": 4.44, "with_it": 4.42}, "wavenumbers_cm-1": "68 79 90 108 156 169 374 602 618 633 1072 1151 1349 1392 1397 2932 3011 3018", "structure_Å": "Al1 0.00 0.00 4.37; C2 -0.17 -0.30 6.31; H3 -0.84 0.45 6.77; H4 0.81 -0.23 6.80; H5 -0.59 -1.30 6.51; H6 0.86 1.56 4.35; Al(l) 1.83 -1.37 2.90; Al(l) -2.03 -1.35 2.88; Al(l) 1.80 1.66 2.90; Al(l) -2.04 1.57 2.90; Al(l) -0.08 0.13 1.37"}, "run_times": ["a search for a fragment's layers with the learned potential PET-MAD (114 atoms): 3,559 s on 16 vCPUs (AMD EPYC).", "anneals by molecular dynamics, and relaxations with a learned potential, and not DFT (108 atoms): 106 s on one shared H100.", "relaxations with a learned potential, and not DFT, 2 runs (108 to 114 atoms): 1 to 8 s each on one shared H100.", "rev-vdW-DF2 relaxation of a slab in our DFT code, 4 runs (108 to 114 atoms): 40 to 283 s each on 16 vCPUs (AMD EPYC, Intel Xeon).", "rev-vdW-DF2 single point on a slab in our DFT code, with a search for lower electronic states, 4 runs (108 to 114 atoms): 56 to 735 s each on 16 vCPUs (AMD EPYC, Intel Xeon).", "a search for a fragment's poses with the learned potential PET-MAD (114 atoms): 345 s on 16 vCPUs (Intel Xeon).", "r²SCAN+rVV10 single point on a slab in our DFT code, with a search for lower electronic states, 2 runs (108 to 114 atoms): 155 to 217 s each on 16 vCPUs (AMD EPYC).", "optB88-vdW single point on a slab in our DFT code, with a search for lower electronic states, 2 runs (108 to 114 atoms): 52 to 76 s each on 16 vCPUs (AMD EPYC).", "RPBE single point on a slab in our DFT code, with a search for lower electronic states, 2 runs (108 to 114 atoms): 77 to 137 s each on 16 vCPUs (Intel Xeon).", "rev-vdW-DF2 force constants of an adsorbate by finite differences in our DFT code (114 atoms): 622 s on 16 vCPUs (AMD EPYC)."]}